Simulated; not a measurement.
{"formula": "RbMgPO4·6H2O", "space_group": "Pmn2_1", "property": "relaxed structure and formation energy", "method": {"name": "r²SCAN+rVV10", "program": "dft", "known_error": "On layered crystals in our tests, it missed measured formation enthalpies by 0.08 eV per atom and volumes by 1.9% on average. Its competing phases and elements may have used one too. Put on one zero, their energies agreed within 0.13 meV per atom in nine of ten, but about one magnetic run in fifty ended in another state."}, "notes": ["The hull is built from a list of measured and predicted phases of these elements, in the same method. Most of those were relaxed by a learned potential and then loosely by DFT, which in a few left the potential's cell as it was.", "The formation energy leaves out zero-point energy, which matters with so much hydrogen.", "A label such as H1 counts that element's sites, in the structure's order.", "The formation energy is relative to bcc Rb, hcp Mg, H₂ molecules, black P (measured enthalpies usually start from red P or else from white P, which lies higher) and O₂ molecules.", "Our list of phases has no other structure of this formula, so none was compared.", "The gap in r²SCAN+rVV10 is typically 20 to 30% too narrow, by our tests."], "structure": {"cell": {"a": 6.735, "b": 6.105, "c": 11.235}, "sites": [["Rb", "2a", 0, 0.1615, 0.0104], ["Mg", "2a", 0, 0.1063, 0.3579], ["H", "2a", 0, 0.6543, 0.3903], ["H", "2a", 0, 0.7641, 0.5201], ["H", "4b", 0.1188, 0.4864, 0.2376], ["H", "4b", 0.2032, 0.2897, 0.5456], ["H", "4b", 0.1762, 0.6922, 0.925], ["H", "4b", 0.1737, 0.9015, 0.7117], ["H", "4b", 0.2523, 0.8524, 0.2247], ["P", "2a", 0, 0.5194, 0.7218], ["O", "2a", 0, 0.421, 0.2774], ["O", "2a", 0, 0.5451, 0.8576], ["O", "2a", 0, 0.7483, 0.6616], ["O", "2a", 0, 0.7939, 0.4325], ["O", "4b", 0.1882, 0.3965, 0.6805], ["O", "4b", 0.2144, 0.0062, 0.2409], ["O", "4b", 0.2258, 0.2153, 0.4682]], "relaxed_in": "r²SCAN+rVV10", "before_relaxation": {"source": "a measured one from the Crystallography Open Database", "space_group": "Pmn2_1", "cell": {"a": 6.896, "b": 6.191, "c": 11.341}, "sites": [["Rb", "2a", 0, 0.1498, 0], ["Mg", "2a", 0, 0.1131, 0.354], ["H", "2a", 0, 0.688, 0.397], ["H", "2a", 0, 0.78, 0.5077], ["H", "4b", 0.1007, 0.4977, 0.2257], ["H", "4b", 0.196, 0.285, 0.5282], ["H", "4b", 0.197, 0.698, 0.9262], ["H", "4b", 0.2, 0.918, 0.7192], ["H", "4b", 0.231, 0.872, 0.2332], ["P", "2a", 0, 0.5167, 0.7213], ["O", "2a", 0, 0.4109, 0.2621], ["O", "2a", 0, 0.5404, 0.8565], ["O", "2a", 0, 0.745, 0.6646], ["O", "2a", 0, 0.8024, 0.4355], ["O", "4b", 0.1828, 0.3959, 0.6803], ["O", "4b", 0.2131, 0.002, 0.2412], ["O", "4b", 0.2213, 0.2291, 0.4635]]}}, "values": {"formation_energy_eV_per_atom": -1.561, "energy_above_hull_meV_per_atom": 0, "cohesive_energy_eV_per_atom": 4.07, "band_gap_eV": 5.42, "gap_is_direct": false, "least_direct_gap_eV": 5.47, "density_g_per_cm3": 2.25, "volume_Å3_per_atom": 9.24, "magnetic_order": "none", "dimensions_of_bonding": 2, "is_polar": true, "nearest_neighbours_Å": {"H–O": 0.98, "P–O": 1.53, "Mg–O": 2.05, "Rb–O": 2.9}, "neighbours": {"Rb": "8 O at 2.90 to 3.49 Å [4 more O at 3.73 to 3.81 Å]", "Mg": "6 O at 2.05 to 2.12 Å [MgO₆ octahedron, angles 88 to 94°]", "H1": "1 O at 0.98 Å, facing 1 O at 1.91 Å (O–H···O 167°)", "H2, H3, H4, H5, H6 and H7": "1 O at 0.99 to 1.00 Å, facing 1 O at 1.59 to 1.67 Å (O–H···O 173 to 178°)", "P": "4 O (1 at 1.53, 2 at 1.54 and 1 at 1.55 Å)", "O1 and O6": "2 H at 0.99 to 1.00 Å (106° apart), 1 Mg at 2.05 to 2.12 Å and 1 Rb at 3.11 to 3.39 Å", "O2": "1 P at 1.53 Å and 1 Rb at 2.90 Å", "O3 and O5": "1 P at 1.54 to 1.55 Å", "O4": "2 H at 0.98 and 1.00 Å (109° apart), 1 Mg at 2.08 Å and 2 Rb at 3.49 Å", "O7": "2 H at 0.99 and 1.00 Å (106° apart), 1 Mg at 2.07 Å and 1 Rb at 2.99 Å"}, "shortest_distances_of_other_pairs_Å": {"Rb–Mg": 3.92}, "lowest_mixture_of_other_formulas": [{"formula": "Mg3(PO4)2·8H2O", "space_group": "C2/m", "share_of_atoms": 0.493, "formation_energy_eV_per_atom": -1.732, "structure_is_from": "the Materials Project"}, {"formula": "Rb3PO4·7H2O", "space_group": "P2_1", "share_of_atoms": 0.387, "formation_energy_eV_per_atom": -1.463, "structure_is_by_analogy": true}, {"formula": "H2O", "space_group": "R-3", "share_of_atoms": 0.12, "formation_energy_eV_per_atom": -1.067, "structure_is_from": "the Materials Project"}], "energy_above_that_mixture_meV_per_atom": -13}, "measured": ["Measured at an unlisted temperature: a = 6.896 Å, b = 6.191 Å and c = 11.341 Å (Zhou et al., Journal of Materials Chemistry C, 2016; COD 7235038). The relaxed volume is 4.6% smaller. In the measured cell, the relaxed fractional coordinates put every atom but H within 0.16 Å of its measured place, and every H within 0.24 Å. A measured place of H is often rough, above all where it was found with X-rays, which hardly see H and put it too near the atom that it is bonded to.", "Measured: volume 9.68 Å³/atom (293 K, diffraction)."], "notes_on_the_results": {"notes": ["DFT reaches this structure both by itself and after a learned potential has taken the relaxation's first steps. No distortion of lower symmetry was looked for, except any that an order of spins or orbitals brings, so the crystal may be unstable against one.", "The strongest bonds, judged by their lengths, form layers, and the shortest contact between those is H–O at 1.59 Å. Between atoms other than H it is O–O at 2.59 Å.", "The relaxed crystal is itself among the listed phases, one from the Materials Project, and the Materials Project or the COD lists a sample in its space group.", "No moments survive from a start with parallel spins.", "The band gap is indirect, from a point near k = (0.3, 0.5, 0.03) to Γ. The least direct gap lies at Γ. Here k is in the reciprocal axes of the conventional cell."]}, "run_times": {"relaxation_and_ground_state": ["The learned potential PET-MAD, first guess at the structure, which DFT may not use (50 atoms): 17 s on 4 vCPUs (Intel Xeon).", "r²SCAN+rVV10 single point, 2 runs (50 atoms, 24 k-points, spin-polarised): 14 to 19 s each on 16 vCPUs (AMD EPYC).", "r²SCAN+rVV10 relaxation, 3 runs (50 atoms): from 13 s (18 k-points, 8 steps) to 24 s (24 k-points, 8 steps) on 16 vCPUs, summing to 58 s.", "r²SCAN+rVV10 single point with band energies, 2 runs (50 atoms, 24 k-points): 14 s (bands at 14 k-points) and 32 s (bands at 58 k-points) on 16 vCPUs (AMD EPYC).", "Together these used 38 vCPU-minutes."]}}